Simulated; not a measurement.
{"formula": "SrPuO2(TeO3)2", "space_group": "C2/m", "property": "effective masses", "method": {"name": "r²SCAN+rVV10 without spin–orbit coupling or phonons, as the bare bands' conductivity masses, averaged over each edge's carriers at 300 K", "program": "The DFT code and BoltzTraP2 26.3.1"}, "notes": ["The layers lie in the bc plane.", "A carrier's mass is the harmonic mean over directions.", "The distance to the next band is the least at one k-point, among the states within 0.1 eV of the edge.", "A density-of-states mass is that of one band with both spins which would hold as many carriers.", "The moments are held in their order, which a real crystal may have lost at 300 K. Another order, even of nearly the same energy, can halve or double a heavy mass.", "Values are capped at 50 mₑ. A heavier mass is only rough, and the interpolation's noise can make it far too light.", "In reality an actinide's 5f bands are much changed by spin–orbit coupling and by correlation, which are left out, so the figures for any edge that is made of them are only a rough guide.", "Coordinates of k are in the reciprocal axes of the conventional cell.", "The remaining notes are on the crystal's structure and ground state.", "A partly filled 5f shell has several states in r²SCAN, and a calculation can end in one that is up to 0.1 eV per atom above the lowest, with another gap and another ranking of the magnetic orders.", "r²SCAN puts the filled 5f levels of plutonium too high and the empty ones too low, so the real gap may be much wider than r²SCAN's, as it was by 1.5 to 2 eV in our tests of three dioxides.", "With spin–orbit coupling a gap in r²SCAN+rVV10 is usually too narrow, so it needn't be nearer the real one than the gap without.", "r²SCAN+rVV10 can choose the wrong magnetic order, or give one to a crystal that really has none."], "caution": "Some of these results are doubtful; see the notes after them.", "values": {"electron_mass_mₑ": 7.1, "electron_masses_by_direction_mₑ": {"along b": 2.5, "along c": "over 50", "normal to the bc plane": "over 50"}, "electron_mass_within_layers_mₑ": 4.8, "electron_density_of_states_mass_mₑ": 8.7, "effective_density_of_conduction_states_at_300_K_per_cm3": 6.4e+20, "conduction_bottom_at": "zone-boundary point k = (0.5, 0.5, 0)", "distance_to_the_next_conduction_band_of_its_spin_eV": 0.14, "distance_to_the_conduction_bottom_of_the_other_spin_eV": 0.44, "hole_mass_mₑ": 17, "hole_masses_by_direction_mₑ": {"along b": 9.0, "at 19° from the normal to the bc plane": 26, "at 19° from c": 42}, "hole_mass_within_layers_mₑ": 15, "hole_density_of_states_mass_mₑ": 11, "effective_density_of_valence_states_at_300_K_per_cm3": 9.4e+20, "valence_top_at": "near k = (0.67, 0, 0.33)", "distance_to_the_next_valence_band_of_its_spin_eV": 0.15, "distance_to_the_valence_top_of_the_other_spin_eV": 0.38}, "structure": {"cell": {"a": 13.19, "b": 5.745, "c": 5.389, "beta": 110.64}, "sites": [["Sr", "2a", 0, 0, 0], ["Pu", "2d", 0, 0.5, 0.5], ["Te", "4i", 0.2101, 0, 0.7215], ["O", "4i", 0.1768, 0, 0.3606], ["O", "4i", 0.4303, 0, 0.7284], ["O", "8j", 0.1102, 0.2283, 0.7536]], "relaxed_in": "r²SCAN+rVV10", "starting_structure": "a calculated one from the Alexandria database"}, "ground_state": {"method": "r²SCAN+rVV10", "program": "dft", "energy_above_hull_meV_per_atom": 106, "magnetic_order": "ferromagnetic", "kind_of_order_is_decided_in_this_method": false}, "notes_on_the_results": {"notes": ["Electrons, whose edge lies at the zone-boundary point k = (0.5, 0.5, 0): 2.47 mₑ along b, 67 along c and 2600 normal to the bc plane, with a harmonic mean of 7.14. Within the layers the mass runs from 2.47 mₑ along b to 67 along c, with a harmonic mean of 4.76, or 4.71 with the heavier counted as 50. Their density-of-states mass, that of one band with both spins which would hold as many carriers as all their valleys do, is 8.69 mₑ. At the edge's own wavevector, the next band of its spin lies 0.27 eV higher. Among the states within 0.1 eV of the edge, that vertical distance falls to about 0.14 eV. The other spin's edge lies about 0.44 eV higher.", "HSE06 puts the valence top near k = (0, 0.5, 0.33), so the holes' masses may differ from these.", "The gap of these bands, 1.47 eV, is well under HSE06's, 2.97, so their edges may be other states than the real ones, or have other shapes.", "The remaining notes are on the crystal's structure and ground state.", "The ground state's moments on plutonium are the spins alone, without the orbital moments that spin–orbit coupling brings. The real moments on plutonium, and their order, may be quite different, or they may vanish.", "The magnetic order is undecided, since the lowest states are too close to rank with confidence."], "on_the_method": {"known_error": "We have no test on magnets or on bands as narrow as its electrons' and holes', whose masses depend strongly on the functional, and whose real carriers often hop as small polarons."}}, "run_times": {"this_property": ["r²SCAN+rVV10 single point with band energies, 5 runs (12 atoms, 240 k-points, spin-polarised): from 26 s (bands at 1 k-point) to 88 s (bands at 320 k-points) on 16 vCPUs, summing to 6.0 min.", "BoltzTraP2, band interpolation and Boltzmann transport (12 atoms, 6 bands, 338 irreducible k-points): 5 s on 4 vCPUs (Intel Xeon).", "Together these used 96 vCPU-minutes."]}}